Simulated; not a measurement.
{"formula": "NaMnMoF6", "space_group": "P-31c", "property": "band gap", "method": {"name": "HSE06, without phonons or spin–orbit coupling", "program": "dft", "known_error": "In our tests on 44 magnetic insulators of 3d metals, HSE06 missed the measured gap, mostly an edge of absorption, by 0.7 eV on average, and was usually too wide."}, "notes": ["Excitations within a partly filled d shell can absorb light far below this gap.", "An atomic sphere holds only a third to three quarters of a 4d or 5d ion's spin.", "The remaining notes are on the crystal's structure and ground state.", "The gap in r²SCAN+U may be too narrow, but a U on Mo or W can also open a gap in a crystal that is really a metal.", "r²SCAN+U can choose the wrong magnetic order, or give one to a crystal that really has none."], "caution": "The crystal's structure or ground state is in some doubt; see the notes after the results.", "values": {"band_gap_eV": 4.37, "gap_type": "direct", "valence_top_at": "Γ", "conduction_bottom_at": "Γ", "least_direct_gap_eV": 4.37, "sizes_of_the_largest_moments_within_atomic_spheres_μB": {"Mn": 4.29, "Mo": 1.77}}, "structure": {"cell": {"a": 5.604, "c": 9.162}, "sites": [["Na", "2b", 0, 0, 0], ["Mn", "2c", "1/3", "2/3", 0.25], ["Mo", "2d", "2/3", "1/3", 0.25], ["F", "12i", 0.0078, 0.355, 0.6356]], "relaxed_in": "r²SCAN+U (U = 1.7 eV on Mn and 2.7 eV on Mo)", "starting_structure": "a calculated one from the Alexandria database"}, "ground_state": {"method": "r²SCAN+U", "program": "dft", "energy_above_hull_meV_per_atom": 19, "band_gap_eV": 4.0, "magnetic_order": "ferromagnetic", "kind_of_order_is_decided_in_this_method": false}, "notes_on_the_results": {"notes": ["Both edges belong to the majority spin.", "The remaining notes are on the crystal's structure and ground state.", "The magnetic order is undecided, since the lowest states are too close to rank with confidence.", "The gap depends on the order: in r²SCAN+U and on the same k-points, another state, with opposed spins and no net moment, has a gap that is 0.29 eV wider."]}, "run_times": {"this_property": ["HSE06 single point with band energies (18 atoms, 32 k-points, bands at 1 k-point, spin-polarised): 52 s on 16 vCPUs (Intel Xeon).", "PBEsol+U single point (18 atoms, 12 k-points, spin-polarised): 27 s on 4 vCPUs (Intel Xeon).", "HSE06 single point (18 atoms, 32 k-points, spin-polarised): 37 s on 16 vCPUs (Intel Xeon).", "Together these used 26 vCPU-minutes."]}}